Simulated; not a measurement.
{"title": "The residual resistivity of Cu (fcc) with Ir on sites of Cu, 12.0 for each 100 of all its sites", "composition, at.%": {"Cu": 88.0, "Ir": 12.0}, "the perfect crystal": "Cu (fcc), Fm-3m (225)", "series": ["The residual resistivity of Cu (fcc) with Ir on sites of Cu", "The residual resistivity of Cu (fcc) with defects, about 12 for each 100 of all the crystal's sites", "The residual resistivity of metals with Ir on sites of the host, about 12 for each 100 of all the crystal's sites"], "method": "The Kubo–Greenwood formula, summed by our own script on the levels and velocities of plane-wave PAW DFT in VASP 6.6.1, in r²SCAN, PBEsol and LDA, all on structures that PBEsol relaxed at 400 eV on 2×2×2 k-points. Each method has one self-consistent run on each cell, on 8 other inequivalent k-points, at 400 eV, with a Gaussian smearing of 0.1 eV and the PBE PAW datasets Cu and Ir. The runs have no spin, and no moments were tried. A periodic cell conducts perfectly by itself, so each one's conductivity, as a mean over directions, was summed with an added scattering rate η of 0.1 to 0.5 eV (a Lorentzian's half width), and fitted to 1/(ρ + aη) + cη. The result is the cells' mean ρ, and the extrapolation is our own. The atoms are at rest, so it leaves out phonons, as well as grain boundaries, surfaces, spin–orbit coupling and localisation beyond the cell.", "structures found by": "Three supercells of different shapes each had 208 Cu sites. In each, 25 random Cu atoms were replaced by Ir. Each cell was shaken and relaxed on the learned potential PET-MAD, and PBEsol then relaxed its atoms and its cell. The disorder is frozen in, and wasn't annealed. We didn't calculate whether the crystal would hold so much, or would hold it in this form, so a real film may instead have other defects, clusters or a second phase.", "our tests": "We compared about 680 of our results with about 3 defects for each 100 sites, in PBEsol, with the dilute limit by another method and program, which they needn't match exactly. In hosts with ample carriers, about 530 defects with no spin gave a median of 0.99 times that limit, with four fifths between 0.78 and 1.22 times, and all between 0.3 and 2.5. Another 70 weak scatterers, whose limit is under 5 µΩ·cm, gave 0.8 to 2.3 times, and 34 that were run with spin 0.2 to 1.9. In semimetals and other hosts with few carriers, 46 gave 0.1 to 3.3 times. That leaves out the cases that we call unresolved and ten whose guests lay in another place, and no larger amount was compared. The functionals share these errors, so their spread is no bound on them.", "lab check": "This method narrowly passed its lab check on crystals. r²SCAN (or PBEsol, for three with moments) was off by a factor of 1.32 on average, where our limit for passing is 1.35, against the measured residual resistivities of 21 crystals with 2 to 26% of vacancies or solutes. It gave 0.6 to 1.3 times the measured value, but 3.5 times for one nitride whose perfect crystal is unstable. It put in the right order all ten pairs that differ only in amount, and whose measured values differ by over 20%. None had interstitials or exchanged atoms, and none was of NiAl, TiN, Ru, Mo, Rh or Ir.", "results": {"r²SCAN": {"the residual resistivity, in µΩ·cm": 68.3, "the same from each cell alone, µΩ·cm": [65.7, 66.3, 72.9], "the same from η of 0.2 to 0.6 eV, µΩ·cm": 70.5, "the same for the perfect crystal, which should give zero, µΩ·cm": 0.0, "states at the Fermi level, per eV and atom": 0.39, "the perfect crystal's states there": 0.29}, "PBEsol": {"the residual resistivity, in µΩ·cm": 69.4, "the same from each cell alone, µΩ·cm": [67.4, 67.1, 73.7], "the same from η of 0.2 to 0.6 eV, µΩ·cm": 71.5, "the same for the perfect crystal, which should give zero, µΩ·cm": 0.0, "states at the Fermi level, per eV and atom": 0.42, "the perfect crystal's states there": 0.31}, "LDA": {"the residual resistivity, in µΩ·cm": 69.0, "the same from each cell alone, µΩ·cm": [67.0, 66.6, 73.3], "the same from η of 0.2 to 0.6 eV, µΩ·cm": 71.0, "the same for the perfect crystal, which should give zero, µΩ·cm": 0.0, "states at the Fermi level, per eV and atom": 0.42, "the perfect crystal's states there": 0.31}}, "the methods' range, as % of their mean": 2, "the resistivity over the number of defects for each 100 of all the sites, µΩ·cm": {"r²SCAN": 5.7, "PBEsol": 5.8, "LDA": 5.7}, "each element's rough share of the states at the Fermi level within the atoms' spheres, in r²SCAN, %": {"Cu": 60, "Ir": 40}, "the relaxed cells, in PBEsol": {"density, g/cm³": 11.2, "the perfect crystal's density, g/cm³": 9.37, "swelling over the perfect crystal with as many sites, % by volume (unsure by 0.5 points or more)": 4.1, "the largest principal strain of any cell against the perfect crystal, at equal volumes, % (unsure by up to 2 points)": 0.2, "rms move of the atoms from their sites, Å": 0.04, "shortest and typical distance from an atom of the first element to the nearest of the second, Å": {"Ir–Ir": [2.53, 2.59], "Ir–Cu": [2.52, 2.54], "Cu–Cu": [2.45, 2.51]}}, "the first cell": {"vectors, Å": [[3.61, -9.035, 9.008], [3.605, -7.22, -10.8], [12.617, 5.414, 0.0]], "atoms, Å": [["Cu", 16.24, -3.63, -8.99], ["Cu", 16.19, -5.46, -7.21], ["Cu", 16.22, -7.24, -5.4], ["Cu", 14.38, -10.77, -3.62], ["Cu", 16.22, -9.0, -3.61], ["Cu", 18.05, -7.23, -3.58], ["Cu", 16.23, -10.82, -1.81], ["Cu", 10.81, -5.45, -8.98], ["Cu", 12.66, -3.65, -8.98], ["Cu", 14.43, -1.82, -8.96], ["Cu", 9.03, -9.04, -7.21], ["Cu", 10.82, -7.24, -7.2], ["Cu", 12.64, -5.45, -7.17], ["Cu", 14.42, -3.63, -7.19], ["Cu", 9.04, -10.83, -5.41], ["Cu", 10.81, -9.03, -5.41], ["Cu", 12.62, -7.25, -5.41], ["Cu", 14.42, -5.45, -5.4], ["Cu", 16.15, -3.63, -5.37], ["Cu", 9.04, -12.62, -3.6], ["Cu", 10.81, -10.81, -3.61], ["Cu", 12.6, -9.01, -3.61], ["Cu", 14.4, -7.25, -3.62], ["Cu", 16.22, -5.45, -3.6], ["Cu", 9.0, -14.44, -1.82], ["Cu", 10.83, -12.61, -1.82], ["Cu", 12.58, -10.79, -1.82], ["Cu", 14.42, -9.0, -1.81], ["Cu", 16.23, -7.22, -1.79], ["Cu", 16.22, -9.02, 0.02], ["Cu", 18.02, -7.21, 0.02], ["Cu", 5.39, -7.23, -9.03], ["Cu", 8.98, -3.61, -8.98], ["Cu", 7.24, -7.23, -7.19], ["Cu", 9.02, -5.44, -7.17], ["Cu", 12.66, -1.8, -7.18], ["Cu", 14.41, -0.01, -7.21], ["Cu", 7.28, -9.04, -5.38], ["Cu", 9.04, -7.25, -5.41], ["Cu", 10.83, -5.48, -5.38], ["Cu", 12.65, -3.63, -5.38], ["Cu", 14.41, -1.82, -5.4], ["Cu", 7.24, -10.85, -3.61], ["Cu", 9.05, -9.02, -3.61], ["Cu", 10.82, -7.25, -3.6], ["Cu", 12.61, -5.46, -3.62], ["Cu", 14.4, -3.63, -3.6], ["Cu", 7.23, -12.61, -1.79], ["Cu", 9.05, -10.82, -1.81], ["Cu", 10.82, -9.02, -1.79], ["Cu", 12.59, -7.26, -1.79], ["Cu", 16.21, -3.63, -1.8], ["Cu", 7.21, -14.45, 0.02], ["Cu", 10.83, -10.79, 0.02], ["Cu", 12.62, -9.02, 0.01], ["Cu", 14.42, -7.24, 0.02], ["Cu", 16.22, -5.42, 0.01], ["Cu", 12.61, -10.83, 1.83], ["Cu", 14.45, -8.99, 1.82], ["Cu", 16.21, -7.21, 1.77], ["Cu", 3.56, -7.23, -7.21], ["Cu", 5.38, -5.4, -7.2], ["Cu", 7.23, -3.59, -7.15], ["Cu", 7.24, -5.42, -5.4], ["Cu", 9.02, -3.63, -5.38], ["Cu", 10.86, -1.8, -5.37], ["Cu", 12.62, 0.0, -5.4], ["Cu", 5.39, -9.06, -3.57], ["Cu", 7.24, -7.23, -3.59], ["Cu", 9.05, -5.46, -3.62], ["Cu", 10.85, -3.65, -3.62], ["Cu", 12.64, -1.81, -3.6], ["Cu", 14.39, -0.01, -3.6], ["Cu", 5.4, -10.84, -1.79], ["Cu", 9.05, -7.21, -1.79], ["Cu", 10.86, -5.47, -1.79], ["Cu", 12.59, -3.62, -1.8], ["Cu", 14.37, -1.83, -1.81], ["Cu", 7.19, -10.82, 0.02], ["Cu", 9.04, -9.02, 0.04], ["Cu", 10.82, -7.24, 0.02], ["Cu", 12.6, -5.43, 0.03], ["Cu", 14.38, -3.63, 0.02], ["Cu", 7.2, -12.62, 1.8], ["Cu", 9.02, -10.8, 1.83], ["Cu", 10.81, -9.02, 1.81], ["Cu", 12.63, -7.2, 1.79], ["Cu", 14.42, -5.42, 1.8], ["Cu", 16.21, -3.62, 1.81], ["Cu", 14.46, -7.2, 3.59], ["Cu", 16.2, -5.4, 3.57], ["Cu", 3.57, -5.4, -5.42], ["Cu", 5.4, -3.57, -5.42], ["Cu", 7.2, -1.8, -5.41], ["Cu", 3.54, -7.24, -3.58], ["Cu", 7.23, -3.62, -3.65], ["Cu", 9.05, -1.83, -3.64], ["Cu", 10.88, 0.01, -3.6], ["Cu", 12.62, 1.81, -3.59], ["Cu", 5.4, -7.25, -1.77], ["Cu", 7.23, -5.46, -1.78], ["Cu", 10.91, -1.81, -1.82], ["Cu", 12.64, 0.0, -1.79], ["Cu", 5.41, -9.05, 0.02], ["Cu", 7.23, -7.22, 0.03], ["Cu", 9.04, -5.46, 0.04], ["Cu", 10.86, -3.64, 0.05], ["Cu", 12.61, -1.81, 0.02], ["Cu", 14.39, -0.01, 0.0], ["Cu", 5.4, -10.81, 1.78], ["Cu", 7.21, -9.02, 1.8], ["Cu", 9.01, -7.23, 1.81], ["Cu", 10.82, -5.43, 1.82], ["Cu", 12.62, -3.62, 1.81], ["Cu", 14.39, -1.81, 1.82], ["Cu", 7.21, -10.81, 3.58], ["Cu", 8.99, -9.04, 3.59], ["Cu", 10.81, -7.23, 3.57], ["Cu", 12.64, -5.43, 3.57], ["Cu", 14.43, -3.61, 3.57], ["Cu", 12.67, -7.2, 5.38], ["Cu", 14.46, -5.43, 5.41], ["Cu", 3.56, -3.58, -3.6], ["Cu", 5.36, -1.77, -3.64], ["Cu", 7.18, -0.02, -3.61], ["Cu", 3.53, -5.45, -1.8], ["Cu", 10.88, 1.81, -1.81], ["Cu", 12.67, 3.61, -1.8], ["Cu", 5.41, -5.43, 0.03], ["Cu", 7.21, -3.66, 0.06], ["Cu", 10.86, 0.01, 0.03], ["Cu", 12.65, 1.78, 0.01], ["Cu", 5.43, -7.23, 1.81], ["Cu", 7.21, -5.43, 1.81], ["Cu", 9.02, -3.64, 1.84], ["Cu", 10.85, -1.8, 1.84], ["Cu", 12.62, -0.02, 1.81], ["Cu", 5.42, -9.02, 3.57], ["Cu", 7.19, -7.23, 3.58], ["Cu", 8.97, -5.4, 3.56], ["Cu", 10.79, -3.59, 3.58], ["Cu", 12.63, -1.79, 3.6], ["Cu", 14.43, -0.03, 3.58], ["Cu", 5.42, -10.84, 5.41], ["Cu", 7.15, -9.06, 5.4], ["Cu", 14.46, -1.75, 5.4], ["Cu", 10.8, -7.25, 7.21], ["Cu", 12.64, -5.45, 7.2], ["Cu", 14.43, -3.61, 7.2], ["Cu", 1.79, -3.62, -1.78], ["Cu", 3.56, -1.79, -1.78], ["Cu", 5.34, 0.01, -1.8], ["Cu", 3.59, -3.62, 0.02], ["Cu", 5.37, -1.77, 0.06], ["Cu", 7.2, 0.03, 0.03], ["Cu", 9.02, 1.79, 0.02], ["Cu", 3.61, -5.41, 1.82], ["Cu", 5.41, -3.61, 1.8], ["Cu", 7.21, -1.8, 1.82], ["Cu", 9.02, 0.01, 1.85], ["Cu", 10.83, 1.78, 1.83], ["Cu", 3.62, -7.2, 3.58], ["Cu", 5.42, -5.41, 3.58], ["Cu", 7.2, -3.61, 3.59], ["Cu", 9.0, -1.8, 3.6], ["Cu", 10.81, -0.01, 3.6], ["Cu", 5.43, -7.19, 5.39], ["Cu", 7.18, -5.39, 5.4], ["Cu", 8.96, -3.57, 5.38], ["Cu", 10.8, -1.77, 5.39], ["Cu", 5.43, -9.03, 7.22], ["Cu", 7.19, -7.22, 7.21], ["Cu", 8.96, -5.38, 7.21], ["Cu", 1.8, -1.82, 0.01], ["Cu", 3.58, -0.01, 0.0], ["Cu", 5.4, 1.79, 0.0], ["Cu", 1.81, -3.66, 1.76], ["Cu", 3.6, -1.82, 1.8], ["Cu", 5.43, -0.02, 1.82], ["Cu", 3.65, -3.64, 3.57], ["Cu", 3.66, -5.41, 5.39], ["Cu", 3.65, -7.2, 7.2], ["Cu", 0.03, 0.0, 0.0], ["Ir", 14.4, -12.63, -1.81], ["Ir", 18.04, -9.02, -1.78], ["Ir", 14.41, -10.84, 0.02], ["Ir", 7.21, -5.43, -9.0], ["Ir", 5.41, -9.06, -7.21], ["Ir", 10.83, -3.63, -7.14], ["Ir", 5.42, -10.88, -5.4], ["Ir", 14.4, -5.45, -1.8], ["Ir", 9.03, -12.6, 0.02], ["Ir", 5.38, -7.22, -5.4], ["Ir", 7.23, -9.04, -1.79], ["Ir", 12.65, -9.01, 3.6], ["Ir", 5.38, -5.41, -3.59], ["Ir", 9.08, -3.67, -1.81], ["Ir", 16.26, -3.6, 5.4], ["Ir", 18.01, -7.21, 3.59], ["Ir", 5.37, -3.6, -1.79], ["Ir", 7.19, -1.83, -1.77], ["Ir", 9.06, 0.04, -1.82], ["Ir", 3.58, -7.23, 0.02], ["Ir", 9.06, -1.81, 0.04], ["Ir", 8.97, -7.23, 5.39], ["Ir", 10.79, -5.42, 5.38], ["Ir", 12.63, -3.59, 5.39], ["Ir", 10.85, 3.58, 0.01]]}, "run_times": ["relaxations with the learned potential PET-MAD, and not DFT, 4 runs (208 atoms): 27 to 42 s each on 4 vCPUs (AMD EPYC, Intel Xeon).", "PBEsol relaxation, in VASP, 4 runs (208 atoms): 903 to 4,088 s each on 32 vCPUs (AMD EPYC, Intel Xeon).", "r²SCAN single point with optical matrix elements, in VASP, 6 runs (208 atoms): 2,275 to 7,069 s each on 32 vCPUs (AMD EPYC, Intel Xeon).", "PBEsol single point with optical matrix elements, in VASP, 6 runs (208 atoms): 2,152 to 3,915 s each on 32 vCPUs (AMD EPYC, Intel Xeon).", "LDA single point with optical matrix elements, in VASP, 6 runs (208 atoms): 2,284 to 5,677 s each on 32 vCPUs (AMD EPYC, Intel Xeon)."]}